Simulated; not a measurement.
{"material": "amorphous SiO₂/largely crystalline HfO₂ with an oxide layer of 75% Ge and 25% Ta", "family": "dipole layers between amorphous silica and largely crystalline hafnia", "design": {"dopant": "Ta", "codopant": "Ge", "share": 75}, "added_cations_1e14_per_cm2": {"Ge": 5.44, "Ta": 1.81}, "method": "Learned potentials made this structure. NEP89 quenched the two films, and PET-MAD relaxed them, and then, with every mass set to 25 u, melted the middle of the stack at 5000 K, held it at 3200 K for 4.5 ps, cooled it to 1400 K in 9 ps and then to 100 K, and relaxed it. r²SCAN at 500 eV (PAW, Γ point, dipole correction) then relaxed it for up to 12 steps, towards 0.12 eV/Å. Atoms tagged 0 stayed where the potentials put them, and those tagged 2 moved as one body. The undoped stacks' and crystalline oxides' values were calculated beforehand in the DFT code, with the same PAW files. A threshold shift is the vacuum step of a blank, which is the same stack with a layer of HfO₂, less this stack's.", "check_against_measurements": "This method missed its check: for six elements, differences between mean shifts were 0.32 V off, where 0.25 was allowed and predicting no change gives 0.44. That supports a large change's direction, and not its size. The other quantities are unchecked. No measured shift was compared for Ge.", "limits": "There is no silicon channel, gate metal or fixed charge, and the layer was put at the interface by hand. The potentials have no explicit long-range electrostatics. PET-MAD's energies favour large dipoles more than r²SCAN's do, so it probably exaggerates differences between layers. The slab's free faces can set its gap. The melt's height is fixed by an assumed volume for each oxide, which the added thickness mostly repeats.", "note": "This is one small glass. Its step scatters from glass to glass by 0.6 to 1.2 V, depending on the layer, so only the mean of many is a prediction. A state's shares are as the DFT code divides it among the atoms, and another division would give other shares.", "zero_of_the_shifts": "The blank only adds HfO₂ to HfO₂, which should shift nothing, yet its vacuum step lies 0.26 ± 0.05 V from that of the stack with no layer, for an unknown cause. So the zero of these shifts is unsure by about that much, and those from the blank were mostly more negative than the measured ones. This layer's mean shift is negative from the blank and positive from the stack with no layer, so the calculation doesn't show which way it moves a threshold.", "threshold_shift_of_all_cells_V": {"mean": -0.209, "standard_error": 0.072, "cells": 126, "mean_from_the_stack_with_no_layer": 0.06}, "r2SCAN": {"vacuum_step_hafnia_less_silica_eV": -1.498, "slab_gap_eV": 4.111, "highest_filled_state_shares": {"O": 0.95, "Si": 0.0, "Hf": 0.04, "Ge": 0.0, "Ta": 0.0}, "lowest_empty_state_shares": {"O": 0.5, "Si": 0.0, "Hf": 0.21, "Ge": 0.29, "Ta": 0.0}, "threshold_shift_V": -0.027, "largest_force_left_eV_per_angstrom": 0.05, "dopants": {"Ge": {"effective_coordination_number": 3.94, "oxygen_bond_angstrom": 1.75, "share_of_its_oxygens_on_Si": 0.3, "share_of_its_oxygens_on_Hf": 0.45}, "Ta": {"effective_coordination_number": 4.63, "oxygen_bond_angstrom": 1.907, "share_of_its_oxygens_on_Si": 0.3, "share_of_its_oxygens_on_Hf": 0.5}}, "Si_O_Si_bridges": 43, "oxygens_on_one_Si": 10, "O_O_bonds": 0}, "structure_from_the_learned_potentials": {"cell_angstrom": [10.5, 10.5, 29.0], "elements": "O Si Si O O O Si O O O O Si O Si Si O Si Si O O O Si Si O O O O O O O O O Si O O O Si Si O O O Si O O O O Si O Si O Si O O O O Si O O Si Si O O Si Si O O Si O Si O O O Hf O O Hf O O Hf O O O Hf Hf Hf O O Hf O O Hf O O Hf O O O Hf O O O O O O Hf Hf O O O O O O O O O O O Hf Hf O O O O O O Hf Hf O O Hf O O Hf Hf Hf O O O O Hf O Hf Hf Hf Ge O Ge O O O Ge O Ge O Ta O O O O O Ge O Ge O O O O O Ta", "tags": "1101111001111010111110111011011110010100000000110000011001111100100100001221221122211221221112221111111221112112122212211121221222112222211112211111111111111111111111111", "positions_angstrom": [[1.416, 2.568, 9.587], [1.795, 8.086, 9.305], [0.545, 3.571, 8.709], [3.978, 0.394, 12.254], [0.083, 4.73, 9.792], [9.987, 6.07, 11.983], [4.668, 1.824, 12.69], [4.433, 6.752, 5.122], [5.133, 9.379, 5.618], [8.866, 9.476, 10.502], [4.851, 5.494, 9.337], [10.137, 6.185, 10.379], [8.56, 0.808, 12.394], [8.955, 9.348, 6.758], [5.962, 8.531, 11.802], [5.259, 4.156, 5.178], [0.646, 8.785, 13.934], [8.7, 9.75, 12.101], [9.255, 2.292, 14.378], [4.203, 0.745, 9.788], [7.947, 6.658, 13.766], [8.358, 6.497, 8.012], [3.177, 0.037, 10.839], [8.194, 3.295, 12.053], [5.682, 2.263, 11.468], [4.256, 7.725, 7.559], [8.768, 6.52, 9.567], [0.512, 7.544, 10.12], [6.817, 6.023, 7.936], [7.267, 9.143, 12.552], [10.053, 9.245, 12.83], [6.267, 6.949, 11.556], [5.67, 0.13, 9.379], [9.848, 2.943, 7.734], [9.446, 10.3, 7.972], [4.736, 8.39, 12.896], [4.066, 5.213, 5.556], [0.642, 1.74, 10.756], [5.896, 3.523, 7.588], [5.955, 1.586, 5.663], [10.474, 4.151, 5.445], [6.244, 3.152, 6.042], [1.408, 8.662, 7.795], [2.59, 8.597, 5.555], [10.284, 9.016, 5.833], [8.441, 7.936, 7.332], [6.72, 3.514, 11.441], [9.772, 1.331, 10.002], [6.064, 0.06, 6.276], [7.864, 3.404, 5.856], [1.165, 8.214, 6.262], [2.559, 4.74, 5.108], [1.379, 4.453, 7.611], [7.226, 0.692, 9.445], [1.694, 0.604, 11.124], [1.242, 4.994, 6.06], [0.971, 6.608, 6.091], [2.562, 6.665, 9.169], [9.178, 2.235, 12.789], [8.793, 0.196, 9.426], [5.696, 9.286, 10.375], [6.898, 4.083, 9.935], [9.262, 3.897, 6.52], [3.867, 6.323, 8.349], [2.755, 9.079, 10.188], [5.434, 0.229, 7.776], [4.122, 8.143, 5.961], [1.09, 9.909, 15.004], [6.134, 4.733, 8.649], [9.126, 5.378, 7.162], [7.634, 10.082, 6.119], [3.843, 5.244, 7.155], [3.759, 2.239, 18.608], [5.515, 7.611, 22.075], [5.513, 10.334, 21.882], [3.732, 7.643, 18.101], [9.014, 7.61, 22.074], [7.266, 5.124, 23.836], [9.082, 4.863, 19.599], [6.913, 1.901, 16.416], [9.017, 10.334, 21.882], [0.264, 2.684, 23.886], [9.014, 3.832, 23.463], [0.292, 2.298, 18.66], [7.025, 2.077, 18.394], [3.763, 5.125, 23.837], [9.012, 2.36, 22.074], [7.511, 7.74, 18.407], [3.763, 7.933, 23.888], [7.264, 2.683, 23.892], [8.924, 10.25, 19.734], [3.711, 0.954, 20.269], [5.563, 8.506, 18.244], [9.016, 9.081, 23.465], [0.265, 7.933, 23.888], [0.265, 10.375, 23.839], [7.284, 8.964, 20.116], [2.116, 4.875, 19.749], [5.394, 3.402, 18.184], [8.791, 9.167, 18.07], [7.196, 6.216, 19.946], [7.172, 0.951, 20.22], [0.349, 6.197, 20.308], [0.263, 5.125, 23.837], [2.015, 3.831, 23.463], [10.249, 3.35, 15.698], [3.671, 8.861, 19.853], [7.273, 6.888, 16.62], [7.264, 10.374, 23.839], [6.856, 4.361, 15.508], [7.421, 3.739, 19.582], [9.016, 5.084, 21.879], [3.817, 3.692, 20.099], [2.015, 10.334, 21.882], [5.515, 5.085, 21.88], [5.515, 2.36, 22.076], [9.353, 6.57, 18.378], [5.515, 3.831, 23.463], [7.264, 6.496, 22.363], [3.853, 6.222, 19.943], [0.449, 1.561, 16.658], [0.255, 0.888, 20.259], [2.015, 2.359, 22.074], [0.333, 8.882, 19.712], [3.764, 2.684, 23.889], [3.764, 1.244, 22.365], [5.489, 4.889, 19.597], [7.265, 7.933, 23.89], [2.013, 5.085, 21.88], [2.014, 9.081, 23.464], [2.248, 9.203, 17.728], [2.092, 3.514, 18.266], [0.263, 6.495, 22.362], [5.515, 9.081, 23.465], [0.263, 1.245, 22.364], [2.014, 7.611, 22.072], [3.764, 10.375, 23.84], [4.361, 3.72, 15.561], [5.37, 0.848, 18.394], [2.065, 10.064, 19.826], [8.953, 1.376, 18.502], [7.263, 1.245, 22.365], [3.764, 6.496, 22.362], [5.51, 9.943, 19.813], [6.059, 5.801, 16.13], [0.243, 3.751, 20.086], [5.912, 2.832, 15.376], [4.991, 5.908, 17.605], [3.601, 7.75, 15.903], [9.678, 3.825, 17.705], [3.077, 3.882, 14.356], [2.077, 8.26, 13.347], [6.509, 6.074, 13.055], [5.436, 6.408, 14.49], [3.589, 7.388, 14.108], [2.987, 5.606, 13.874], [0.162, 2.46, 12.118], [1.982, 1.032, 18.478], [1.612, 3.416, 15.086], [3.377, 1.135, 16.324], [9.632, 6.267, 13.685], [10.47, 7.487, 14.617], [0.34, 7.325, 18.927], [5.64, 1.774, 13.995], [6.027, 4.5, 12.556], [3.471, 2.907, 12.949], [1.83, 6.575, 18.321], [9.868, 4.91, 14.652], [1.853, 0.242, 16.552]]}, "structure_after_r2SCAN": {"cell_angstrom": [10.5, 10.5, 29.0], "elements": "O Si Si O O O Si O O O O Si O Si Si O Si Si O O O Si Si O O O O O O O O O Si O O O Si Si O O O Si O O O O Si O Si O Si O O O O Si O O Si Si O O Si Si O O Si O Si O O O Hf O O Hf O O Hf O O O Hf Hf Hf O O Hf O O Hf O O Hf O O O Hf O O O O O O Hf Hf O O O O O O O O O O O Hf Hf O O O O O O Hf Hf O O Hf O O Hf Hf Hf O O O O Hf O Hf Hf Hf Ge O Ge O O O Ge O Ge O Ta O O O O O Ge O Ge O O O O O Ta", "tags": "1101111001111010111110111011011110010100000000110000011001111100100100001221221122211221221112221111111221112112122212211121221222112222211112211111111111111111111111111", "positions_angstrom": [[1.408, 2.554, 9.583], [1.777, 8.04, 9.28], [0.545, 3.571, 8.709], [3.968, 0.267, 12.161], [0.081, 4.713, 9.796], [10.023, 6.018, 11.985], [4.663, 1.706, 12.511], [4.433, 6.752, 5.122], [5.133, 9.379, 5.618], [8.762, 9.454, 10.418], [4.852, 5.491, 9.34], [10.132, 6.163, 10.38], [8.511, 0.74, 12.391], [8.955, 9.348, 6.758], [5.947, 8.454, 11.684], [5.259, 4.156, 5.178], [0.624, 8.715, 13.709], [8.628, 9.696, 12.019], [9.134, 2.367, 14.286], [4.158, 0.718, 9.732], [7.913, 6.475, 13.668], [8.358, 6.497, 8.012], [3.148, -0.039, 10.759], [8.21, 3.22, 11.916], [5.723, 2.128, 11.322], [4.256, 7.725, 7.559], [8.763, 6.501, 9.571], [0.498, 7.523, 10.107], [6.817, 6.023, 7.936], [7.215, 9.068, 12.496], [10.024, 9.177, 12.633], [6.32, 6.893, 11.4], [5.659, 0.147, 9.363], [9.848, 2.943, 7.734], [9.446, 10.3, 7.972], [4.667, 8.255, 12.692], [4.066, 5.213, 5.556], [0.638, 1.69, 10.723], [5.896, 3.523, 7.588], [5.955, 1.586, 5.663], [10.474, 4.151, 5.445], [6.244, 3.152, 6.042], [1.408, 8.662, 7.795], [2.59, 8.597, 5.555], [10.284, 9.016, 5.833], [8.441, 7.936, 7.332], [6.732, 3.404, 11.323], [9.745, 1.313, 10.0], [6.064, 0.06, 6.276], [7.864, 3.404, 5.856], [1.165, 8.214, 6.262], [2.559, 4.74, 5.108], [1.379, 4.453, 7.611], [7.207, 0.745, 9.412], [1.663, 0.516, 11.04], [1.242, 4.994, 6.06], [0.971, 6.608, 6.091], [2.533, 6.618, 9.135], [9.15, 2.175, 12.708], [8.754, 0.208, 9.391], [5.71, 9.27, 10.291], [6.94, 4.042, 9.864], [9.262, 3.897, 6.52], [3.867, 6.323, 8.349], [2.775, 8.998, 10.143], [5.434, 0.229, 7.776], [4.122, 8.143, 5.961], [1.187, 9.888, 14.664], [6.134, 4.733, 8.649], [9.126, 5.378, 7.162], [7.634, 10.082, 6.119], [3.843, 5.244, 7.155], [3.63, 1.939, 18.318], [5.364, 7.246, 21.798], [5.362, 9.969, 21.605], [3.589, 7.367, 17.815], [8.863, 7.245, 21.797], [7.115, 4.759, 23.56], [8.926, 4.548, 19.352], [6.819, 1.665, 16.192], [8.866, 9.969, 21.606], [0.112, 2.319, 23.61], [8.863, 3.466, 23.187], [0.133, 1.993, 18.451], [6.897, 1.789, 18.163], [3.612, 4.76, 23.56], [8.861, 1.995, 21.797], [7.352, 7.447, 18.151], [3.612, 7.568, 23.612], [7.113, 2.318, 23.615], [8.773, 9.928, 19.458], [3.576, 0.607, 19.986], [5.403, 8.235, 17.978], [8.864, 8.716, 23.188], [0.114, 7.568, 23.611], [0.114, 10.01, 23.562], [7.131, 8.65, 19.854], [1.972, 4.568, 19.474], [5.26, 3.122, 17.911], [8.639, 8.865, 17.801], [7.038, 5.899, 19.68], [7.03, 0.623, 19.952], [0.208, 5.876, 20.018], [0.112, 4.76, 23.56], [1.864, 3.466, 23.186], [10.274, 3.263, 15.573], [3.502, 8.527, 19.58], [7.085, 6.678, 16.357], [7.113, 10.008, 23.562], [6.824, 4.177, 15.324], [7.262, 3.427, 19.362], [8.865, 4.719, 21.602], [3.658, 3.379, 19.819], [1.864, 9.968, 21.605], [5.364, 4.72, 21.604], [5.364, 1.995, 21.799], [9.176, 6.262, 18.123], [5.364, 3.466, 23.187], [7.113, 6.131, 22.086], [3.69, 5.898, 19.693], [0.365, 1.366, 16.412], [0.103, 0.54, 19.996], [1.864, 1.994, 21.797], [0.202, 8.554, 19.392], [3.613, 2.319, 23.613], [3.613, 0.879, 22.088], [5.333, 4.582, 19.34], [7.114, 7.567, 23.614], [1.862, 4.719, 21.604], [1.863, 8.715, 23.188], [2.183, 9.02, 17.408], [1.916, 3.243, 17.984], [0.112, 6.13, 22.086], [5.364, 8.716, 23.188], [0.112, 0.88, 22.087], [1.863, 7.246, 21.795], [3.613, 10.01, 23.563], [4.347, 3.657, 15.285], [5.249, 0.563, 18.138], [1.92, 9.747, 19.547], [8.82, 1.069, 18.241], [7.112, 0.88, 22.088], [3.613, 6.131, 22.086], [5.348, 9.633, 19.536], [5.891, 5.566, 15.871], [0.091, 3.421, 19.866], [5.872, 2.677, 15.191], [4.82, 5.645, 17.339], [3.482, 7.53, 15.637], [9.528, 3.571, 17.525], [3.037, 3.746, 14.097], [1.973, 8.064, 13.08], [6.497, 5.967, 12.869], [5.345, 6.24, 14.24], [3.5, 7.212, 13.844], [2.894, 5.443, 13.585], [0.167, 2.358, 12.116], [1.821, 0.771, 18.259], [1.604, 3.202, 14.829], [3.322, 1.108, 16.221], [9.62, 6.224, 13.675], [10.376, 7.55, 14.538], [0.181, 6.995, 18.627], [5.587, 1.623, 13.829], [5.999, 4.392, 12.392], [3.471, 2.798, 12.688], [1.686, 6.299, 18.021], [10.0, 4.969, 14.738], [1.819, 0.118, 16.304]]}, "run_times": ["melt and quench of 2 cells with the learned potential PET-MAD, 64 runs (169 atoms): 2,138 to 6,758 s each on 4 vCPUs (AMD EPYC, Intel Xeon).", "r²SCAN relaxation, 127 runs (169 atoms): 109 to 902 s each on 16 vCPUs (AMD EPYC, Intel Xeon).", "HSE06 single point, 4 runs (169 atoms): 449 to 876 s each on 16 vCPUs (AMD EPYC, Intel Xeon)."]}